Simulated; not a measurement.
{"formula": "Sc5Pd4Pt", "space_group": "P4/mmm", "property": "plasma frequency and Fermi velocity", "method": {"name": "r²SCAN", "program": "The DFT code and BoltzTraP2 26.3.1", "known_error": "In our tests on 28 metals, its plasma frequencies missed the measured ones by 13% in the median and were mostly too high, most of all in the magnets Fe and FeSn, at 1.7 and 2.6 times the measured."}, "notes": ["BoltzTraP2 interpolated the bands from 768 irreducible k-points. The sums over the Fermi surface are at 300 K, without spin–orbit coupling. The plasma frequency is Drude's, unscreened. All electrons are taken to have one mean free path λ, which isn't calculated. Correlations that make electrons heavier are left out."], "structure": {"cell": {"a": 3.296, "c": 16.424}, "sites": [["Sc", "1a", 0, 0, 0], ["Sc", "2g", 0, 0, 0.2005], ["Sc", "2g", 0, 0, 0.4016], ["Pd", "2h", 0.5, 0.5, 0.1004], ["Pd", "2h", 0.5, 0.5, 0.3008], ["Pt", "1d", 0.5, 0.5, 0.5]], "relaxed_in": "r²SCAN", "starting_structure": "a calculated one from the Alexandria database"}, "values": {"plasma_frequency_eV": 6.12, "rms_fermi_velocity_1e5_m_per_s": 6.6, "resistivity_times_mean_free_path_1e-16_ohm_m2": 9.04, "lowest_plasma_frequency_eV": 5.86, "highest_plasma_frequency_eV": 6.25, "resistivity_times_mean_free_path_along_best_axis_1e-16_ohm_m2": 8.48, "resistivity_times_mean_free_path_along_worst_axis_1e-16_ohm_m2": 10.4}, "ground_state": {"method": "r²SCAN", "program": "dft", "energy_above_hull_meV_per_atom": 8, "magnetic_order": "none"}, "notes_on_the_results": {"notes": ["The plasma frequency is 6.25 eV in the ab plane and 5.86 along c, with a root mean square of 6.12. On their own k-mesh, these sums have 0.59 states per eV and atom at the Fermi level.", "The resistivity times λ is 8.48 × 10⁻¹⁶ Ω m² in the ab plane and 10.4 along c, with a harmonic mean of 9.04."]}, "run_times": {"this_property": ["r²SCAN single point with band energies (10 atoms, 288 k-points, bands at 56 k-points): 19 s on 4 vCPUs (AMD EPYC).", "r²SCAN single point with band energies, 6 runs (10 atoms, 288 k-points): from 11 s (bands at 128 k-points) to 20 s (bands at 320 k-points) on 16 vCPUs (AMD EPYC), summing to 92 s.", "BoltzTraP2, band interpolation and Boltzmann transport, 4 runs (10 atoms, 10 bands): from 14 s (128 irreducible k-points) to 20 s (304 irreducible k-points) on 4 vCPUs (Intel Xeon), summing to 66 s.", "Together these used 30 vCPU-minutes."]}}